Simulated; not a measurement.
{"formula": "Y3Au2Cd3", "space_group": "P-62m", "property": "optical response and colour of a metal", "method": {"name": "r²SCAN", "program": "dft", "known_error": "In our tests on 21 metals, its reflectance near 633 nm missed the measured one by 4 percentage points in the median, but by 19 to 28 in copper, TiN and AuAl₂, and in an earlier test by 38 in VN."}, "notes": ["The spectrum is that of independent particles, without local fields or spin–orbit coupling. The free electrons' damping isn't calculated, but taken as 0.1 eV. The transitions between bands are smeared by 0.1 eV, and their lifetimes, which would smooth peaks and dips, are left out.", "A reflectance is a flat surface's at normal incidence, and the colour is that of its mirror reflection in daylight. They and ε are means over polarisations. The film is free-standing and has that mean ε, and the sunlight is AM1.5G. The sphere is far smaller than the wavelength, and a value for a range is a mean over photon energy. The dip is the lowest clear local minimum from 390 to 750 nm, and its place is only rough.", "r²SCAN puts the filled d bands of Au too high, so any transitions from them begin too low, in a true metal by some tenths of an eV.", "The lowest plasmon is taken as the first energy at which ε₁ rises through zero with an ε₂ under 2, or under 5 if that zero is sharp. The strongest peak of energy loss can lie far higher. Over 8 eV ε₁ often grazes zero, so the plasmon can be many eV wide, and another zero could have counted. Its energy hasn't been tested against measurement."], "values": {"unscreened_plasma_energy_of_free_electrons_eV": 4.59, "least_unscreened_plasma_energy_over_polarisations_eV": 4.16, "polarisation_of_plasmon_and_onset": "along c", "lowest_plasmon_eV": 11.7, "interband_onset_eV": null, "reflectance_percent": {"450 nm": 52, "550 nm": 54, "633 nm": 64, "650 nm": 66}, "permittivity_at_633_nm": {"ε1": -8.1, "ε2": 13}, "dip_in_reflectance": {"wavelength_nm": 500, "reflectance_percent": 47}, "interband_ε2": {"0.5 eV": 66, "0.75 eV": 34, "1 eV": 27, "1.25 eV": 25, "1.5 eV": 21, "2 eV": 12, "3 eV": 6.7, "5 eV": 5.3}, "plasmonic_quality_−ε1/ε2_at_633_nm": 0.63, "colour_CIELAB": {"L*": 79, "a*": 8, "b*": 4, "C*": 9}, "sunlight_absorbed_by_an_opaque_piece_percent": 37, "daylight_through_a_10_nm_film_percent": 36, "width_of_hyperbolic_range_eV": 0.0, "absorption_of_a_small_sphere_in_water_um2_per_um3": {"400 to 700 nm": 26, "700 to 1350 nm": 5.1}, "mean_interband_ε2_from_800_to_2500_nm": 31}, "structure": {"cell": {"a": 7.662, "c": 3.778}, "sites": [["Y", "3f", 0.4144, 0, 0], ["Au", "2d", "1/3", "2/3", 0.5], ["Cd", "3g", 0.7742, 0, 0.5]], "relaxed_in": "r²SCAN", "starting_structure": "a calculated one from the Alexandria database"}, "ground_state": {"method": "r²SCAN", "program": "dft", "energy_above_hull_meV_per_atom": 14, "magnetic_order": "none"}, "notes_on_the_results": {"notes": ["The free electrons' plasma energy is 4.59 eV (4.2 across c and 5.4 along c). The plasmon is given for light polarised along c, where the crystal conducts best. That polarisation's ε₁ first rises through zero at 3.14 eV, but with an ε₂ of 6.3 that is too damped to count as a plasmon. The lowest zero that is sharp, or has little loss, is the plasmon at 11.70 eV.", "Up to 8 eV, the mean ε₂ of the transitions between bands has a local peak of 8.6 at 3.8 eV. For light polarised along c, the ε₂ of the transitions between bands is already over 1 at 0.3 eV, the lowest energy that is looked at, so no onset is given. A clear window, in which it stays under 1 just above the plasmon, is looked for only where the plasmon lies under 5 eV.", "At 633 nm, depending on the polarisation, it reflects 62% across c and 70% along c, a contrast of 8 points.", "Between 0.5 and 5 eV, a small sphere of it in water absorbs with its most prominent peak at 3.08 eV, where its cross-section for each volume is 47 μm² per μm³ and ε is −3.2 + 6.6i for the polarisation that absorbs most. By 5 eV that cross-section has risen further, to 77. The sphere's plasmon needs ε₁ near −3.5 and a small ε₂.", "From 3.15 eV to 3.79 eV, ε₁ is negative for one polarisation and positive for another, and that is the widest of several such stretches. But to count as hyperbolic it has to be larger in size than ε₂ in both, and no such range is 0.05 eV wide. Within that stretch it comes nearest at 3.37 eV, where ε is −1.2 + 7.4i across c and 0.98 + 6.3i along c."]}, "run_times": {"this_property": ["r²SCAN single point with independent-particle optics (8 atoms, 432 k-points, 138 bands, k·p interpolation between the k-points): 2.6 min on 4 vCPUs (Intel Xeon)."]}}